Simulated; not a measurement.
{"formula": "K3TlU2Te6", "space_group": "C2/m", "property": "magnetic ordering temperature, exchange couplings and magnons", "method": {"name": "r²SCAN linear response, with a classical Monte Carlo", "program": "The DFT code and UppASD 6.0.2", "known_error": "Our tests had too few crystals with such spins to give its error."}, "notes": ["These values belong to the calculated collinear order, which may well not be the real one, and another order would have others.", "The spins are turned slightly, with all the electrons free to relax, and the energy is mapped on E = −Σ J e·e over pairs of unit vectors, so a positive J favours parallel spins.", "The response is on a k-mesh of 36 points, with 252 empty bands and a smearing of 0.05 eV.", "The Curie–Weiss temperature is much rougher than an ordering temperature, and can have the wrong sign where couplings compete.", "With the same couplings, quantum spins S would have mean-field and Curie–Weiss temperatures (S + 1)/S times as large as these classical ones.", "The remaining notes are on the crystal's structure and ground state.", "A partly filled 5f shell has several states in r²SCAN, and a calculation can end in one that is up to 0.1 eV per atom above the lowest, with another gap and another ranking of the magnetic orders.", "The ground state's moments on uranium are the spins alone, without the orbital moments that spin–orbit coupling brings. The real moments on uranium, and their order, may be quite different, or they may vanish.", "r²SCAN+rVV10 can choose the wrong magnetic order, or give one to a crystal that really has none."], "caution": "Some of these results are doubtful; see the notes after them.", "values": {"neel_temperature_K": null}, "structure": {"cell": {"a": 20.557, "b": 4.596, "c": 9.747, "beta": 103.91}, "sites": [["K", "2a", 0, 0, 0], ["K", "4i", 0.3462, 0, 0.6601], ["Tl", "2c", 0, 0, 0.5], ["U", "4i", 0.3321, 0, 0.1665], ["Te", "4i", 0.1723, 0, 0.6252], ["Te", "4i", 0.1759, 0, 0.0627], ["Te", "4i", 0.4782, 0, 0.2408]], "relaxed_in": "r²SCAN+rVV10", "starting_structure": "a calculated one from the Alexandria database"}, "ground_state": {"method": "r²SCAN+rVV10", "program": "dft", "energy_above_hull_meV_per_atom": 24, "magnetic_order": "antiferromagnetic"}, "notes_on_the_results": {"notes": ["Because of the f moments of U, none of the figures below is given as a value.", "In this calculation it is an insulator, with a gap of 0.54 eV. That is judged on a k-mesh, between whose points so narrow a gap may close. Its spins are U 2.03 μB, with what they induce around them. Spin–orbit coupling is left out, and the functional describes the f moments of U badly, so what follows may be far from the truth.", "The chief couplings in meV, each with the first atom's number of such neighbours and how their spins lie: U–U +3.68 (2 at 4.60 Å, opposed), +5.39 (1 at 4.68 Å, parallel), −3.21 (1 at 4.68 Å, opposed), −0.23 (1 at 8.01 Å, opposed), −0.09 (1 at 8.01 Å, parallel), −0.21 (1 at 9.46 Å, opposed), −0.14 (1 at 9.46 Å, opposed), −0.14 (1 at 9.49 Å, opposed), −0.10 (1 at 9.49 Å, opposed).", "All of one atom's couplings add up to: U +1.82 meV. In such a sum each counts as positive where it favours this order. The model fades them out between 7 and 14 Å, and each sum is of the faded ones, though the chief couplings are given whole. Pairs that the crystal's symmetry relates have different couplings in this order, which no Heisenberg model on a rigid lattice would give. One cause may be that the order strains the cell, so that the pairs' lengths differ from those listed by up to 0.03 Å. The couplings are therefore averaged, and then add up to: U −6.95 meV. In the model, parallel spins lie 7.8 meV per spin below this order, with the structure held.", "Cooled in UppASD, the model ends in another collinear order, 8.4 meV per spin below this order. In that state the U–U pairs at 4.60 Å that are opposed in this order have a mean cosine of +1.00, and the U–U pairs at 4.68 Å that are opposed in this order have a mean cosine of +1.00. That is for the averaged couplings. With those that were calculated, a small turn lowers this order's energy markedly, so a canted state or another order may lie lower.", "In a classical Monte Carlo (UppASD) the cooled state orders at 17 K, against 38 K in mean field. That state isn't the collinear order that was calculated. Couplings from small turns may not hold so far from the calculated order, so they suggest only that turning some spins would lower it. In one direction its order has next to no stiffness, since its layers or chains are hardly coupled or since couplings cancel, and a lone layer or chain of such spins never quite orders. So the Monte Carlo's figure is only an estimate: the temperature at which the order spreads across the finite sample that was simulated, or across one of its layers. Whether and where the real crystal orders would depend on its anisotropy and on quantum fluctuations, which are left out. The Curie–Weiss temperature is +33 K for these classical spins.", "In our tests this response put near neighbours' couplings up to about 4 meV too far in favour of the order that it started from. With couplings as weak as these, that can decide whether the order is stable, and raise its temperature and its magnons' energies and speeds.", "The remaining notes are on the crystal's structure and ground state.", "In its magnetic order, a distortion strains the crystal by up to 0.4% and shifts atoms by up to 0.01 Å, which is averaged out in the structure that is given.", "The ground state's band edges weren't searched for again with spin–orbit coupling, so its gap with that may be too wide.", "In r²SCAN+rVV10, a gap as narrow as this crystal's is often half the real one, or less."]}, "run_times": {"this_property": ["r²SCAN single point (24 atoms, 18 k-points, spin-polarised, light settings): 50 s on 16 vCPUs (Intel Xeon).", "r²SCAN single point with exchange couplings (24 atoms, 36 k-points, spin-polarised): 27 min on 32 vCPUs (Intel Xeon).", "UppASD, classical Heisenberg Monte Carlo temperature scan with the model's ground state (4 spins and 106 couplings per cell, supercells of some thousands of spins): 33 s on 16 vCPUs (AMD EPYC).", "Together these used 15 vCPU-hours."]}}